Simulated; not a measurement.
{"material": "amorphous SiO₂/largely crystalline HfO₂ with an oxide layer of 50% Dy and 50% W", "family": "dipole layers between amorphous silica and largely crystalline hafnia", "design": {"dopant": "Dy", "codopant": "W", "share": 50}, "added_cations_1e14_per_cm2": {"Dy": 3.63, "W": 3.63}, "method": "Learned potentials made this structure. NEP89 quenched the two films, and PET-MAD relaxed them, and then, with every mass set to 25 u, melted the middle of the stack at 5000 K, held it at 3200 K for 4.5 ps, cooled it to 1400 K in 9 ps and then to 100 K, and relaxed it. r²SCAN in our DFT code at 500 eV (PAW, Γ point, dipole correction) then relaxed it for up to 12 steps, towards 0.12 eV/Å. Atoms tagged 0 stayed where the potentials put them, and those tagged 2 moved as one body. The undoped stacks' and crystalline oxides' values were calculated beforehand in our DFT code, with the same PAW files. A threshold shift is the vacuum step of a blank, which is the same stack with a layer of HfO₂, less this stack's. The learned potential is poor for open 4f shells, so it melted Y in place of Dy, and only the DFT relaxation tells the two apart. There Dy is trivalent, with its 4f electrons held in the core, so their levels are left out of the gap.", "check_against_measurements": "This method missed its check: for six elements, differences between mean shifts were 0.32 V off, where 0.25 was allowed and predicting no change gives 0.44. That supports a large change's direction, and not its size. The other quantities are unchecked. Measured with Dy alone, in other stacks: about −0.25 V from a 1 nm cap, of which an unknown share reached the interface (Van Elshocht et al., Journal of Vacuum Science and Technology B 27, 209, 2009). No measured shift was compared for W.", "limits": "There is no silicon channel, gate metal or fixed charge, and the layer was put at the interface by hand. The potentials have no explicit long-range electrostatics. PET-MAD's energies favour large dipoles more than r²SCAN's do, so it probably exaggerates differences between layers. The slab's free faces can set its gap. The melt's height is fixed by an assumed volume for each oxide, which the added thickness mostly repeats.", "note": "This is one small glass. Its step scatters from glass to glass by 0.6 to 1.2 V, depending on the layer, so only the mean of many is a prediction. A state's shares are as our DFT code divides it among the atoms, and another division would give other shares.", "caution": "Some of these results are doubtful; see the notes after them.", "zero_of_the_shifts": "The blank only adds HfO₂ to HfO₂, which should shift nothing, yet its vacuum step lies 0.26 ± 0.05 V from that of the stack with no layer, for an unknown cause. So the zero of these shifts is unsure by about that much, and those from the blank were mostly more negative than the measured ones.", "threshold_shift_of_all_cells_V": {"mean": -0.297, "standard_error": 0.073, "cells": 128, "mean_from_the_stack_with_no_layer": -0.032}, "r2SCAN": {"vacuum_step_hafnia_less_silica_eV": -0.185, "slab_gap_eV": 2.772, "highest_filled_state_shares": {"O": 0.95, "Si": 0.0, "Hf": 0.05, "Dy": 0.0, "W": 0.0}, "lowest_empty_state_shares": {"O": 0.42, "Si": 0.01, "Hf": 0.03, "Dy": 0.01, "W": 0.53}, "threshold_shift_V": -1.34, "largest_force_left_eV_per_angstrom": 0.096, "dopants": {"Dy": {"effective_coordination_number": 5.66, "oxygen_bond_angstrom": 2.275, "share_of_its_oxygens_on_Si": 0.27, "share_of_its_oxygens_on_Hf": 0.41}, "W": {"effective_coordination_number": 4.2, "oxygen_bond_angstrom": 1.806, "share_of_its_oxygens_on_Si": 0.17, "share_of_its_oxygens_on_Hf": 0.33}}, "Si_O_Si_bridges": 43, "oxygens_on_one_Si": 10, "O_O_bonds": 0}, "structure_from_the_learned_potentials": {"cell_angstrom": [10.5, 10.5, 30.0], "elements": "O Si Si O O O Si O O O O Si O Si Si O Si Si O O O Si Si O O O O O O O O O Si O O O Si Si O O O Si O O O O Si O Si O Si O O O O Si O O Si Si O O Si Si O O Si O Si O O O Hf O O Hf O O Hf O O O Hf Hf Hf O O Hf O O Hf O O Hf O O O Hf O O O O O O Hf Hf O O O O O O O O O O O Hf Hf O O O O O O Hf Hf O O Hf O O Hf Hf Hf O O O O Hf O Hf Hf Hf O O O Dy O O W O O Dy W O O O O O O W O Dy O O O O W Dy", "tags": "11011110011110101111101110110111100101000000001100000110011111001001000012212211222112212211122211111112211121121222122111212212221122222111122111111111111111111111111111", "positions_angstrom": [[1.364, 2.234, 9.491], [1.816, 8.439, 9.442], [0.545, 3.571, 8.835], [1.548, 0.729, 11.946], [1.092, 3.494, 12.359], [0.181, 4.533, 10.054], [5.802, 1.589, 11.937], [4.433, 6.752, 5.248], [5.133, 9.379, 5.744], [8.37, 9.19, 10.222], [5.185, 1.537, 10.396], [0.141, 4.576, 11.703], [5.476, 6.81, 14.515], [8.955, 9.348, 6.884], [5.573, 4.725, 17.643], [5.259, 4.156, 5.304], [0.323, 7.597, 11.998], [8.218, 7.77, 10.917], [5.687, 9.524, 15.42], [6.324, 0.052, 12.313], [7.339, 3.139, 14.68], [8.358, 6.497, 8.138], [5.783, 9.145, 11.675], [7.179, 2.457, 11.941], [4.674, 2.143, 12.901], [4.256, 7.725, 7.685], [8.579, 6.668, 9.762], [0.689, 6.041, 12.229], [6.817, 6.023, 8.062], [4.536, 8.768, 12.715], [9.213, 7.642, 12.167], [6.734, 7.827, 11.615], [5.86, 0.416, 9.431], [9.848, 2.943, 7.861], [9.446, 10.3, 8.099], [9.014, 4.386, 11.969], [4.066, 5.213, 5.682], [1.156, 0.822, 10.323], [5.896, 3.523, 7.714], [5.955, 1.586, 5.789], [10.474, 4.151, 5.571], [6.244, 3.152, 6.168], [1.408, 8.662, 7.922], [2.59, 8.597, 5.681], [10.284, 9.016, 5.959], [8.441, 7.936, 7.458], [7.484, 4.009, 11.602], [10.036, 0.692, 10.391], [6.064, 0.06, 6.402], [7.864, 3.404, 5.982], [1.165, 8.214, 6.388], [2.559, 4.74, 5.234], [1.379, 4.453, 7.738], [7.436, 0.86, 9.432], [2.069, 10.049, 9.806], [1.242, 4.994, 6.186], [0.971, 6.608, 6.217], [2.764, 7.068, 9.475], [0.884, 10.33, 13.27], [8.83, 0.058, 9.553], [5.43, 9.492, 10.136], [7.041, 4.258, 10.056], [9.262, 3.897, 6.646], [3.867, 6.323, 8.475], [4.821, 5.448, 9.466], [5.434, 0.229, 7.902], [4.122, 8.143, 6.087], [0.636, 8.022, 10.461], [6.134, 4.733, 8.776], [9.126, 5.378, 7.288], [7.634, 10.082, 6.245], [3.843, 5.244, 7.281], [3.735, 1.911, 18.921], [5.642, 7.674, 22.949], [5.641, 10.397, 22.755], [0.483, 2.254, 19.375], [9.141, 7.673, 22.947], [7.393, 5.188, 24.71], [0.527, 7.513, 19.355], [7.146, 4.282, 17.747], [9.144, 10.397, 22.756], [0.391, 2.747, 24.76], [9.142, 3.895, 24.337], [9.007, 4.99, 20.69], [5.876, 10.498, 17.298], [3.891, 5.188, 24.71], [9.14, 2.423, 22.947], [3.896, 7.385, 19.455], [3.891, 7.996, 24.762], [7.391, 2.746, 24.766], [9.122, 10.191, 20.684], [1.738, 2.598, 17.536], [9.505, 6.04, 19.022], [9.143, 9.144, 24.339], [0.392, 7.996, 24.762], [0.392, 10.438, 24.713], [7.344, 9.022, 20.738], [2.057, 4.96, 20.673], [2.328, 8.66, 18.877], [2.158, 6.154, 19.047], [7.532, 6.433, 20.861], [5.798, 1.128, 19.053], [0.517, 8.991, 20.8], [0.39, 5.188, 24.71], [2.142, 3.894, 24.337], [7.374, 7.656, 19.247], [3.73, 6.227, 21.058], [9.239, 1.078, 19.225], [7.391, 10.437, 24.713], [3.906, 1.026, 20.866], [7.818, 3.531, 20.25], [9.143, 5.148, 22.753], [10.172, 0.063, 16.776], [2.142, 10.396, 22.756], [5.642, 5.148, 22.754], [5.642, 2.423, 22.95], [5.53, 8.776, 18.868], [5.642, 3.894, 24.337], [7.391, 6.559, 23.237], [2.503, 3.168, 19.92], [5.402, 4.738, 15.958], [0.457, 6.328, 21.109], [2.142, 2.422, 22.948], [7.399, 0.931, 21.159], [3.892, 2.747, 24.763], [3.891, 1.308, 23.238], [7.776, 2.405, 18.657], [7.392, 7.996, 24.764], [2.141, 5.148, 22.754], [2.142, 9.144, 24.338], [0.435, 1.051, 21.115], [3.959, 8.94, 20.858], [0.391, 6.558, 23.236], [5.642, 9.144, 24.339], [0.39, 1.308, 23.237], [2.141, 7.674, 22.946], [3.892, 10.438, 24.714], [3.893, 0.522, 17.293], [9.258, 8.615, 19.215], [2.213, 10.048, 20.669], [0.27, 8.083, 17.199], [7.391, 1.308, 23.239], [3.891, 6.559, 23.236], [5.712, 10.246, 20.667], [9.895, 0.316, 13.505], [1.902, 0.343, 14.449], [8.1, 7.294, 17.258], [8.827, 1.106, 15.153], [9.587, 3.224, 17.998], [5.337, 6.175, 18.378], [1.195, 3.539, 16.104], [7.652, 9.686, 17.888], [2.61, 3.575, 15.051], [1.892, 9.936, 16.916], [4.677, 8.352, 14.539], [8.502, 9.245, 15.337], [6.528, 4.851, 12.702], [1.91, 0.691, 18.999], [7.146, 1.434, 16.78], [3.195, 8.332, 15.487], [1.032, 8.711, 12.955], [6.659, 4.736, 14.572], [8.036, 5.673, 15.048], [2.587, 2.271, 13.272], [4.651, 3.538, 18.196], [0.22, 3.839, 20.57], [10.367, 2.753, 15.226], [0.698, 5.198, 16.439], [9.094, 8.952, 16.964], [9.05, 5.269, 17.076]]}, "structure_after_r2SCAN": {"cell_angstrom": [10.5, 10.5, 30.0], "elements": "O Si Si O O O Si O O O O Si O Si Si O Si Si O O O Si Si O O O O O O O O O Si O O O Si Si O O O Si O O O O Si O Si O Si O O O O Si O O Si Si O O Si Si O O Si O Si O O O Hf O O Hf O O Hf O O O Hf Hf Hf O O Hf O O Hf O O Hf O O O Hf O O O O O O Hf Hf O O O O O O O O O O O Hf Hf O O O O O O Hf Hf O O Hf O O Hf Hf Hf O O O O Hf O Hf Hf Hf O O O Dy O O W O O Dy W O O O O O O W O Dy O O O O W Dy", "tags": "11011110011110101111101110110111100101000000001100000110011111001001000012212211222112212211122211111112211121121222122111212212221122222111122111111111111111111111111111", "positions_angstrom": [[1.38, 2.242, 9.467], [1.822, 8.441, 9.437], [0.545, 3.571, 8.835], [1.604, 0.714, 11.899], [1.13, 3.476, 12.27], [0.173, 4.554, 10.023], [5.819, 1.584, 11.912], [4.433, 6.752, 5.248], [5.133, 9.379, 5.744], [8.398, 9.198, 10.237], [5.187, 1.531, 10.377], [0.16, 4.565, 11.668], [5.404, 6.699, 14.316], [8.955, 9.348, 6.884], [5.7, 4.706, 17.531], [5.259, 4.156, 5.304], [0.336, 7.582, 11.978], [8.23, 7.774, 10.918], [5.722, 9.371, 15.288], [6.325, 0.044, 12.274], [7.44, 3.195, 14.588], [8.358, 6.497, 8.138], [5.785, 9.14, 11.639], [7.208, 2.429, 11.888], [4.706, 2.149, 12.884], [4.256, 7.725, 7.685], [8.583, 6.674, 9.758], [0.703, 6.027, 12.198], [6.817, 6.023, 8.062], [4.493, 8.772, 12.615], [9.23, 7.628, 12.161], [6.744, 7.832, 11.605], [5.875, 0.414, 9.423], [9.848, 2.943, 7.861], [9.446, 10.3, 8.099], [9.039, 4.357, 11.938], [4.066, 5.213, 5.682], [1.179, 0.826, 10.294], [5.896, 3.523, 7.714], [5.955, 1.586, 5.789], [10.474, 4.151, 5.571], [6.244, 3.152, 6.168], [1.408, 8.662, 7.922], [2.59, 8.597, 5.681], [10.284, 9.016, 5.959], [8.441, 7.936, 7.458], [7.514, 3.981, 11.553], [10.059, 0.707, 10.373], [6.064, 0.06, 6.402], [7.864, 3.404, 5.982], [1.165, 8.214, 6.388], [2.559, 4.74, 5.234], [1.379, 4.453, 7.738], [7.449, 0.858, 9.424], [2.087, 10.05, 9.774], [1.242, 4.994, 6.186], [0.971, 6.608, 6.217], [2.767, 7.068, 9.472], [0.937, 10.307, 13.209], [8.845, 0.061, 9.558], [5.448, 9.48, 10.098], [7.08, 4.232, 10.006], [9.262, 3.897, 6.646], [3.867, 6.323, 8.475], [4.824, 5.448, 9.464], [5.434, 0.229, 7.902], [4.122, 8.143, 6.087], [0.634, 8.028, 10.443], [6.134, 4.733, 8.776], [9.126, 5.378, 7.288], [7.634, 10.082, 6.245], [3.843, 5.244, 7.281], [3.843, 1.888, 18.737], [5.773, 7.615, 22.736], [5.771, 10.338, 22.542], [0.59, 2.21, 19.16], [9.272, 7.615, 22.734], [7.524, 5.129, 24.497], [0.64, 7.465, 19.145], [7.255, 4.219, 17.59], [9.275, 10.338, 22.543], [0.522, 2.688, 24.547], [9.272, 3.836, 24.124], [9.138, 4.96, 20.485], [5.962, 10.454, 17.116], [4.021, 5.129, 24.497], [9.27, 2.364, 22.734], [4.004, 7.355, 19.27], [4.021, 7.937, 24.549], [7.522, 2.687, 24.552], [9.235, 10.13, 20.478], [1.887, 2.616, 17.38], [9.618, 5.996, 18.795], [9.274, 9.085, 24.126], [0.523, 7.937, 24.549], [0.523, 10.38, 24.5], [7.45, 8.967, 20.526], [2.181, 4.913, 20.466], [2.433, 8.626, 18.688], [2.287, 6.111, 18.838], [7.664, 6.391, 20.649], [5.916, 1.107, 18.854], [0.632, 8.93, 20.596], [0.521, 5.13, 24.497], [2.273, 3.835, 24.124], [7.468, 7.602, 19.048], [3.855, 6.17, 20.844], [9.355, 1.038, 19.036], [7.522, 10.378, 24.499], [4.02, 0.96, 20.648], [7.962, 3.49, 20.059], [9.274, 5.089, 22.54], [10.264, 0.058, 16.631], [2.273, 10.338, 22.542], [5.773, 5.089, 22.541], [5.773, 2.364, 22.737], [5.621, 8.776, 18.65], [5.773, 3.836, 24.124], [7.522, 6.5, 23.024], [2.622, 3.106, 19.763], [5.466, 4.753, 15.87], [0.576, 6.275, 20.889], [2.273, 2.363, 22.734], [7.521, 0.885, 20.922], [4.022, 2.688, 24.55], [4.022, 1.249, 23.025], [7.863, 2.329, 18.511], [7.523, 7.937, 24.551], [2.271, 5.089, 22.541], [2.272, 9.085, 24.125], [0.568, 0.996, 20.896], [4.071, 8.881, 20.667], [0.521, 6.499, 23.023], [5.773, 9.085, 24.126], [0.521, 1.249, 23.024], [2.272, 7.615, 22.733], [4.022, 10.379, 24.5], [4.0, 0.503, 17.101], [9.372, 8.57, 19.011], [2.318, 10.003, 20.463], [0.37, 8.083, 17.004], [7.521, 1.249, 23.026], [4.022, 6.5, 23.023], [5.827, 10.195, 20.464], [9.952, 0.298, 13.395], [1.967, 0.31, 14.378], [8.204, 7.274, 17.064], [8.965, 1.145, 15.085], [9.689, 3.139, 17.725], [5.534, 6.171, 18.258], [1.315, 3.57, 15.969], [7.755, 9.671, 17.742], [2.732, 3.663, 14.922], [1.973, 9.913, 16.766], [4.648, 8.264, 14.413], [8.57, 9.279, 15.188], [6.533, 4.842, 12.583], [2.014, 0.652, 18.78], [7.232, 1.382, 16.591], [3.179, 8.264, 15.374], [1.075, 8.685, 12.92], [6.69, 4.76, 14.458], [8.049, 5.744, 14.884], [2.611, 2.263, 13.231], [4.753, 3.55, 18.092], [0.338, 3.808, 20.308], [10.581, 2.716, 15.016], [0.762, 5.216, 16.282], [9.18, 8.936, 16.8], [9.118, 5.222, 16.874]]}, "notes_on_the_results": {"known_limit": "Where our DFT code holds a lanthanide's 4f shell in the core, it uses pslibrary's PAW files with an added f projector. That projector was set by agreement with VASP, so a repeat in VASP isn't wholly independent. "}, "run_times": ["melt and quench of 2 cells with the learned potential PET-MAD, 64 runs (170 atoms): 2,054 to 5,430 s each on 4 vCPUs (AMD EPYC, Intel Xeon).", "r²SCAN relaxation in our DFT code, 128 runs (170 atoms): 115 to 960 s each on 16 vCPUs (AMD EPYC, Intel Xeon).", "HSE06 single point in our DFT code, 4 runs (170 atoms): 704 to 1,156 s each on 16 vCPUs (AMD EPYC, Intel Xeon)."]}